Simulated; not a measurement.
{"formula": "Tl3CdMn2F9", "space_group": "P-3m1", "property": "magnetic ordering temperature, exchange couplings and magnons", "method": {"name": "r²SCAN+U (U = 1.7 eV on Mn) fit to collinear orders' energies, with a classical Monte Carlo", "program": "The DFT code and UppASD 6.0.2", "known_error": "On oxides and fluorides with a U it was mostly too low, and came within a quarter of the measured ordering temperature for 7 of 9 in our first test but only 1 of 11 in a second, where it gave 0.1 to 2 times the measured one, and it was far too high for a ferromagnetic iodide."}, "notes": ["The couplings are from the energies of collinear orders, with the relaxed crystal held. 12 runs were made, in cells of up to 30 atoms. The k-meshes have 18 to 36 points.", "The magnons are from linear spin-wave theory without anisotropy.", "The Curie–Weiss temperature is much rougher than an ordering temperature, and can have the wrong sign where couplings compete.", "A coupling's neighbours are the number of such pairs that an atom of its first site has, on average.", "With the same couplings, quantum spins S would have mean-field and Curie–Weiss temperatures (S + 1)/S times as large as these classical ones.", "With a U the couplings and magnons may still be too strong. Classical spins order too low, which can hide that in the temperature.", "The values leave out spin–orbit coupling.", "The remaining notes are on the crystal's structure and ground state.", "In our tests on five chlorides and bromides, the gap in r²SCAN with a U was up to 1.5 eV too narrow. We have tested no fluoride, whose gap may be several eV too narrow.", "With spin–orbit coupling a gap in r²SCAN+U is usually too narrow, so it needn't be nearer the real one than the gap without.", "r²SCAN+U can choose the wrong magnetic order, or give one to a crystal that really has none."], "caution": "The crystal's structure or ground state is in some doubt; see the notes after the results.", "structure": {"cell": {"a": 6.072, "c": 7.444}, "sites": [["Tl", "1a", 0, 0, 0], ["Tl", "2d", "1/3", "2/3", 0.3347], ["Cd", "1b", 0, 0, 0.5], ["Mn", "2d", "1/3", "2/3", 0.8407], ["F", "3e", 0.5, 0, 0], ["F", "6i", 0.1713, 0.8287, 0.674]], "relaxed_in": "r²SCAN+U (U = 1.7 eV on Mn)", "starting_structure": "a calculated one from the Alexandria database"}, "values": {"neel_temperature_K": 26, "mean_field_temperature_K": 48, "curie_weiss_temperature_K": -63, "model_keeps_the_order": true, "magnon_bandwidth_meV": 4.5, "fastest_magnon_speed_km_per_s": 2.1, "slowest_magnon_speed_km_per_s": 1.7, "mean_spins_with_what_they_induce_μB": {"Mn": 5.0}, "chief_couplings": [{"pair": "Mn–Mn", "distance_Å": 4.23, "neighbours": 3, "spins": "opposed", "J_meV": -4.24}, {"pair": "Mn–Mn", "distance_Å": 6.07, "neighbours": 6, "spins": "parallel", "J_meV": -0.33}, {"pair": "Mn–Mn", "distance_Å": 6.17, "neighbours": 3, "spins": "opposed", "J_meV": -0.55}]}, "ground_state": {"method": "r²SCAN+U", "program": "dft", "energy_above_hull_meV_per_atom": 0, "magnetic_order": "antiferromagnetic"}, "notes_on_the_results": {"notes": ["They are fitted to E = −Σ J e·e over pairs of unit vectors, so a positive J favours parallel spins. There are 5 couplings, out to 7.4 Å, which take in those of longer bonds. Of the couplings, 2 are too small to tell from none, and taken as none. The fit misses the energies by 0.07 meV per spin, where those energies span 14 meV per spin.", "All of one atom's couplings add up to: Mn +12.4 meV. In such a sum each counts as positive where it favours this order. In the model, parallel spins lie 14 meV per spin above this order, with the structure held.", "In the model this order is stable against every small turn, so no spiral, canting or other order lies lower.", "The remaining notes are on the crystal's structure and ground state.", "In rougher runs, whose k-points may differ, another magnetic order lies only 1.5 meV per Mn above the one that is given, and has a gap in r²SCAN+U that is about 0.4 eV narrower."]}, "run_times": {"this_property": ["r²SCAN+U single point, 2 runs (15 atoms, 36 k-points, spin-polarised): 11 to 14 s each on 4 vCPUs (Intel Xeon).", "r²SCAN+U single point, 10 runs (30 atoms, spin-polarised): from 10 s (36 k-points) to 27 s (18 k-points) on 16 vCPUs (Intel Xeon), summing to 2.6 min.", "UppASD, classical Heisenberg Monte Carlo temperature scan with the model's ground state and spin waves (2 spins and 12 couplings per cell, supercells of some thousands of spins): 20 s on 16 vCPUs (Intel Xeon).", "Together these used 48 vCPU-minutes."]}}